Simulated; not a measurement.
{"formula": "Ag2S3", "space_group": "Fdd2", "property": "phonon spectrum", "method": {"name": "harmonic phonons by finite displacements in r²SCAN+rVV10", "program": "Our DFT code for the forces and phonopy 4.13 for the interpolation, with our own scripts for the force constants and sums", "known_error": "In our tests of r²SCAN, 11 of 136 crystals with a measured structure had an imaginary mode, and in 7 crystals whose lowest mode was at 20i to 73i cm⁻¹, VASP's lay within 9 cm⁻¹ of it."}, "notes": ["The force constants are from frozen waves at 5 distinct wavevectors, on a superlattice that is at least 8 Å across.", "The LO–TO splitting is from Born charges and ε∞ found by perturbation theory in our DFT code with r²SCAN.", "The zone's boundary is listed only where a wave doubles the cell.", "The dispersion's lines are in the reciprocal axes of the conventional cell, and run from Γ up to the wave that doubles the primitive cell. A point with * is interpolated, which is least sure for the lowest branches, and can make a real mode imaginary. At ζ = 0 the longitudinal modes have their shift for that direction. On a superlattice under 10 Å across, a low mode with * can be off by half or more, as one was in our test of HfVGe.", "A negative frequency is an imaginary one.", "Wavevectors q are in the reciprocal axes of the conventional cell. After ≡ comes the shortest equivalent one.", "The remaining notes are on the crystal's structure and ground state.", "r²SCAN+rVV10 puts Cu's and Ag's filled d levels too high, so such a compound's gap is typically 0.6 to 1.1 eV too narrow, and can close."], "caution": "Some of these results are doubtful; see the notes after them.", "structure": {"cell": {"a": 12.162, "b": 16.744, "c": 4.385}, "sites": [["Ag", "16b", 0.049, 0.2071, 0], ["S", "8a", 0, 0, 0.3305], ["S", "16b", 0.1077, 0.0624, 0.0461]], "relaxed_in": "r²SCAN+rVV10", "starting_structure": "a calculated one from the Alexandria database"}, "values": {"has_imaginary_modes": true, "most_imaginary_frequency_cm-1": -15, "most_imaginary_at": "Γ", "highest_frequency_cm-1": 448, "optical_frequencies_at_gamma_cm-1": [-15, 37, 45, 49, 55, 79, 80, 81, 104, 109, 130, 133, 145, 153, 155, 160, 161, 244, 254, 284, 290, 290, 301, 416, 422, 442, 446], "frequencies_at_zone_boundary_cm-1": {"q = (0, 1, 0)": [-6, -6, 28, 28, 39, 39, 68, 68, 81, 81, 83, 83, 125, 125, 136, 136, 154, 154, 162, 162, 249, 249, 285, 285, 299, 299, 420, 420, 444, 444], "q = (0, 0, 1) ≡ (1, 1, 0)": [15, 15, 38, 38, 47, 47, 76, 76, 76, 76, 93, 93, 122, 122, 127, 127, 139, 139, 192, 192, 233, 233, 285, 285, 294, 294, 425, 425, 444, 444], "q = (1, 0, 0)": [20, 20, 37, 37, 55, 55, 59, 59, 80, 80, 96, 96, 112, 112, 134, 134, 139, 139, 193, 193, 234, 234, 284, 284, 294, 294, 426, 426, 444, 444], "q = (1/2, 1/2, 1/2)": [22, 29, 35, 39, 42, 49, 55, 60, 74, 78, 90, 99, 117, 122, 142, 146, 150, 152, 175, 180, 232, 234, 287, 289, 291, 297, 420, 424, 447, 448]}, "dispersion_cm-1": {"(ζ, 0, 0)": {"ζ = 0": [-15, 0, 0, 0, 37, 45, 49, 58, 80, 81, 81, 104, 109, 131, 133, 145, 153, 160, 161, 162, 244, 254, 284, 290, 295, 301, 416, 431, 442, 446], "ζ = 1/2*": [17, 17, 25, 33, 36, 48, 52, 66, 80, 82, 87, 105, 110, 113, 133, 133, 149, 152, 178, 178, 238, 247, 284, 287, 294, 298, 420, 430, 443, 445], "ζ = 1": [20, 20, 37, 37, 55, 55, 59, 59, 80, 80, 96, 96, 112, 112, 134, 134, 139, 139, 193, 193, 234, 234, 284, 284, 294, 294, 426, 426, 444, 444]}, "(0, ζ, 0)": {"ζ = 0": [-15, 0, 0, 0, 37, 45, 49, 55, 79, 80, 83, 109, 114, 130, 133, 145, 153, 155, 161, 161, 244, 254, 284, 290, 290, 303, 420, 422, 442, 446], "ζ = 1/4*": [-15, 2, 11, 21, 36, 44, 48, 56, 79, 79, 83, 107, 115, 130, 133, 144, 153, 155, 161, 161, 244, 254, 284, 288, 292, 303, 420, 421, 442, 446], "ζ = 1/2*": [-14, 3, 19, 34, 35, 45, 49, 60, 78, 80, 82, 102, 118, 129, 133, 142, 153, 155, 161, 162, 245, 252, 284, 287, 294, 302, 420, 421, 443, 445], "ζ = 1": [-6, -6, 28, 28, 39, 39, 68, 68, 81, 81, 83, 83, 125, 125, 136, 136, 154, 154, 162, 162, 249, 249, 285, 285, 299, 299, 420, 420, 444, 444]}, "(0, 0, ζ)": {"ζ = 0": [-15, 0, 0, 0, 37, 49, 52, 55, 79, 80, 81, 104, 109, 130, 138, 145, 153, 155, 160, 161, 245, 254, 284, 290, 290, 301, 416, 422, 442, 446], "ζ = 1/2*": [21, 24, 36, 38, 42, 44, 54, 66, 74, 81, 85, 107, 113, 120, 142, 147, 149, 153, 174, 180, 230, 236, 286, 290, 291, 297, 420, 424, 447, 448], "ζ = 1": [15, 15, 38, 38, 47, 47, 76, 76, 76, 76, 93, 93, 122, 122, 127, 127, 139, 139, 192, 192, 233, 233, 285, 285, 294, 294, 425, 425, 444, 444]}}, "density_of_states": {"bin_width_cm-1": 25, "percent_of_modes": [5, 14, 8, 11, 8, 11, 5, 4, 0, 6, 0, 13, 0, 0, 0, 0, 6, 8], "percent_imaginary": 0.1}, "mean_frequency_cm-1": null, "zero_point_energy_meV_per_atom": null, "vibrational_entropy_J_per_K_mol_atoms": null, "isochoric_heat_capacity_J_per_K_mol_atoms": null}, "ground_state": {"method": "r²SCAN+rVV10", "program": "our DFT code", "energy_above_hull_meV_per_atom": 113, "magnetic_order": "none"}, "notes_on_the_results": {"notes": ["There are imaginary modes at 2 of the 5 wavevectors that were calculated. The lowest calculated mode is 15i cm⁻¹ at Γ. It has 50% of its kinetic energy on Ag and 50% on S. S moves furthest. So the crystal would probably distort at 0 K, unless zero-point motion prevents it. Heat can make such a structure stable, which harmonic phonons can't show.", "The optical frequencies at Γ are without the shift of the longitudinal modes, which takes none above the highest.", "The sums over the modes don't count as values, since they need every mode to be real. With every imaginary mode, which is 0.1% of all, taken as a real one of the same size, the sums over the zone give a mean frequency of 174 cm⁻¹, a zero-point energy of 32.3 meV per atom, and at 298 K an entropy of 39.1 and a heat capacity of 22.9 J/(K·mol of atoms). The lowest gap in the spectrum runs from 193 to 229 cm⁻¹."]}, "run_times": {"this_property": ["Our DFT code, r²SCAN+rVV10 single point, 72 runs: from 14 s (10 atoms, 256 k-points) to 98 s (20 atoms, 128 k-points) on 16 vCPUs, summing to 41 min.", "Our DFT code, r²SCAN DFPT permittivity and Born charges with their ground state (10 atoms, 160 k-points, further k-points of its own for the field's response): 3.0 min on 4 vCPUs (Intel Xeon 6975P-C).", "phonopy, phonon spectrum and thermal properties from given force constants (10 atoms): 4 s on 4 vCPUs (AMD EPYC).", "phonopy, phonon density of states from given force constants (10 atoms): 3 s on 4 vCPUs (AMD EPYC).", "phonopy, phonon dispersion from given force constants (10 atoms): 2 s on 4 vCPUs (AMD EPYC).", "Together these used 11 vCPU-hours."]}}